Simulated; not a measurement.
{"formula": "InAsSe3", "space_group": "Cmc2_1", "property": "point defect", "of": {"defect": "In on As's site"}, "method": {"name": "r²SCAN+rVV10 supercell at one k-point, searched from several starting structures in PBEsol, corrected for its size, and set against HSE06's band edges", "program": "VASP 6.6.1, with our DFT code for the band edges and the permittivity, and pydefect 0.10.1 for the correction"}, "notes": ["Charges from 0 to −2 were calculated, in a supercell of 50 atoms whose images lie 10.1 Å apart. There, at one mean-value k-point, away from Γ, VASP relaxed nine defect structures with PBEsol, and then, with r²SCAN+rVV10, the best at each charge that the defect held. A relaxation stops, often at its first step in the second functional, once it is predicted to gain under 4 meV more in the first or 8 meV in the second, and that gain is counted. One that runs out of steps may have up to 50 meV left. The size correction (after Kumagai and Oba) uses a static permittivity of 11 to 65 by axis."], "caution": "Some of these results are doubtful; see the notes after them.", "values": {"host_band_gap_eV": 1.22, "stable_charges": [0], "further_charges_may_be_stable": true, "transition_levels": [], "formation_energy_with_fermi_level_at_valence_band_top_eV": {"0": 0.04, "-1": 1.43, "-2": 2.72}, "formation_energy_with_fermi_level_in_mid_gap_eV": 0.04, "growth_for_these_energies": {"favours_the_defect": "most", "chemical_potentials_from_elements_at_0_K_eV": {"In": -1.34, "As": 0.0}, "in_equilibrium_with": ["solid As₂Se₃ from the Materials Project", "solid In₂Se₃ (structure by analogy)"]}}, "structure": {"cell": {"a": 3.855, "b": 19.414, "c": 6.598}, "sites": [["In", "4a", 0, 0.162, 0], ["As", "4a", 0, 0.3522, 0.0001], ["Se", "4a", 0, 0.0791, 0.3424], ["Se", "4a", 0, 0.2502, 0.6535], ["Se", "4a", 0, 0.4164, 0.3236]], "relaxed_in": "r²SCAN+rVV10", "starting_structure": "a calculated one from the Alexandria database"}, "ground_state": {"method": "r²SCAN+rVV10", "program": "our DFT code", "energy_above_hull_meV_per_atom": 4, "magnetic_order": "none"}, "notes_on_the_results": {"notes": ["Aligned by the mean electrostatic potential, HSE06's valence-band top lies 0.13 eV below r²SCAN+rVV10's, and its conduction-band bottom 0.14 eV above r²SCAN+rVV10's, whose gap is 0.95 eV with the supercell's settings. Unless it is said below, a deep level stays put while those edges move, so its depth changes by that edge's shift.", "The defect is neutral at every Fermi level, with no level in the gap. No negative state was found to be stable in the gap (though the crossing (0/−1) lies only 0.17 eV inside the conduction band).", "At a charge of 0, it has 6 Se at 2.61 to 3.00 Å, where As had 5 Se at 2.47 to 2.95 Å.", "These energies put the crystal 4 meV per atom above its competing phases of other formulas, which is within the functional's error, so it is taken as level with them, which narrows the chemical potentials' range or fixes them.", "No run was made at a positive charge, since the search stops where PBEsol shows no level of the defect's own for more holes, so such a state isn't ruled out.", "At a charge of −1 and −2, where it isn't stable, the last carriers may be the band's own, which only so small a cell holds near the defect. Only the nearest neighbours are listed, so longer bonds may be left out.", "The remaining notes are on the crystal's structure and ground state.", "The crystal's relaxation moved far from the starting structure.", "At its size, the gap in r²SCAN+rVV10 is typically 20 to 40% too narrow, by our tests, and can be under half the real one."], "on_the_method": {"known_error": "This sort of defect wasn't checked systematically, but donors' levels deeper than 0.1 eV were 0.4 eV from measured ones on average, and anion vacancies' 0.6 eV; formation energies were 0.5 eV off for Schottky and Frenkel pairs, nearly all in halides, and a like calculation of neutral oxygen vacancies was 0.8 eV off."}}, "run_times": {"this_property": ["Our DFT code, r²SCAN single point, 2 runs (10 atoms): 11 s (36 k-points) and 25 s (144 k-points) on 4 vCPUs (AMD EPYC).", "Our DFT code, r²SCAN single point with band energies, 3 runs (10 atoms, 36 k-points): from 12 s (bands at 35 k-points) to 18 s (bands at 66 k-points) on 4 vCPUs (AMD EPYC), summing to 42 s.", "Our DFT code, HSE06 single point with band energies (10 atoms, 80 k-points, bands at 6 k-points): 5.1 min on 16 vCPUs (Intel Xeon).", "Our DFT code, r²SCAN single point with band energies (10 atoms, 135 k-points, bands at 4 k-points): 14 s on 4 vCPUs (Intel Xeon).", "Our DFT code, r²SCAN DFPT Γ-point phonons, permittivity and Born charges with their ground state (10 atoms, 135 k-points, 600-point k-mesh for the density and further k-points of its own for the field's response): 2.2 min on 16 vCPUs (Intel Xeon).", "pydefect, finite-size charge corrections, 8 runs: 2 to 3 s each on 4 vCPUs (AMD EPYC), summing to 19 s.", "Its runs, timed or not, include those on the perfect crystal, and any on an element, but not those behind its hull of competing phases."]}}